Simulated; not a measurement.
{"property": "the formation energy of a kink in a step, from a kinked vicinal face", "crystal": "bcc Mo", "terrace": "(110)", "step": "the step along [001]", "kinked_faces": "(10 5 -1)", "series": ["Kinks in the step along [001] on Mo(110), by the kinks' spacing", "Kinks every 2.5 periods in the step along [001] between the (110) terraces of bcc crystals, by the crystal"], "method": "Plane-wave PAW DFT in VASP 6.6.1, in r²SCAN+rVV10, PBEsol, RPBE and LDA, with the dataset Mo_pv (made for PBE), a cutoff of 400 eV and 0.3 eV of first-order Methfessel–Paxton smearing, from which the energies are extrapolated to none. In rVV10, b is 11.95. PBEsol relaxed the atoms, keeping their symmetry, until no force passed 0.004 eV/Å, with rough real-space projectors and at least 14 k-points in the whole zone. Each method's energy is a single point on that structure, stretched to the method's own bulk lattice, on at least 70 k-points in PBEsol and as dense a mesh in the others. Each slab's energy includes a small correction for the truncation of its Ewald sum. The runs have no spin. There is no spin–orbit, zero-point or thermal term. No reconstruction was tried, though some real faces and edges have one.", "definitions": "At a kink a step moves sideways by one row of atoms. Its energy is that of a vicinal face with regularly kinked steps, less that of its terraces, from flat slabs, and less that of the same length of straight step, from a vicinal face with nearly the same terraces' width and thickness. It includes the kinks' interaction at this spacing. Each slab was cut from the bulk crystal with a centre of inversion, so that its two faces are alike, and no atom is held. Lengths are in Å, and atoms are listed from the outermost in. Neighbours are those within 3.25 Å as cut. An atom's move and the mean change in its distances to them are from the slab as cut. Its d centre is the mean energy of its filled d states, relative to the Fermi level.", "kink_energy_meV": {"r²SCAN+rVV10": 0, "PBEsol": 22, "RPBE": -7, "LDA": 28}, "changes_in_PBEsol's_kink_energy_in_numerical_checks": {"slabs about 18 Å thick in place of 24": "+11 meV (49%)", "a k-mesh about 1.25 times as coarse each way": "-10 meV (46%)"}, "trial_with_spin": "In r²SCAN+rVV10, on the relaxation's k-mesh and begun with 1 μB on each transition-metal atom, the thinner kinked slab kept no moment over 0.05 μB.", "straight_step's_energy_at_this_thickness_meV_per_period": {"r²SCAN+rVV10": 737, "PBEsol": 693, "RPBE": 608, "LDA": 705}, "in_PBEsol": {"kinked_slabs": [{"kinks'_spacing_ang": 7.8, "terraces'_mean_width_ang": 6.6, "missing_neighbours_per_kink_beyond_the_straight_step's": 1.0, "fall_in_the_kink's_energy_by_relaxation_meV": 23, "face": "(10 5 -1)", "atoms": {"Mo": 81}, "thickness_in_the_terrace's_layers": 10.8, "cell_ang": [[8.127, 0.0, 0.0], [1.806, 6.757, 0.0], [0.0, 0.0, 34.3]], "upper_face's_atoms_that_lack_neighbours": ["Mo at 2.40 5.09 28.06; 7 neighbours; moved by -0.01 -0.06 -0.24; bonds -4.0%; d centre -2.13 eV", "Mo at 5.41 4.21 27.82; 8 neighbours; moved by -0.01 -0.14 -0.19; bonds -3.0%; d centre -2.17 eV", "Mo at 8.47 3.56 27.59; 9 neighbours; moved by +0.04 +0.02 -0.15; bonds -2.6%; d centre -2.27 eV", "Mo at 3.34 2.78 27.40; 10 neighbours; moved by +0.03 +0.04 -0.06; bonds -2.1%; d centre -2.53 eV", "Mo at 6.33 1.97 27.14; 10 neighbours; moved by +0.01 +0.04 -0.04; bonds -1.5%; d centre -2.42 eV", "Mo at 1.21 1.20 26.88; 11 neighbours; moved by +0.01 +0.07 -0.02; bonds -0.5%; d centre -2.30 eV", "Mo at 4.24 0.38 26.58; 11 neighbours; moved by +0.03 +0.06 -0.04; bonds -0.2%; d centre -2.28 eV", "Mo at 9.04 6.28 26.38; 12 neighbours; moved by +0.01 +0.01 +0.03; bonds -0.5%; d centre -2.55 eV", "Mo at 3.91 5.47 26.11; 13 neighbours; moved by +0.00 +0.00 +0.04; bonds -0.5%; d centre -2.91 eV", "Mo at 6.92 4.68 25.82; 13 neighbours; moved by +0.00 +0.01 +0.03; bonds -0.5%; d centre -2.87 eV"]}], "straight_slab": {"terraces'_width_ang": 6.6, "face": "(210)", "atoms": {"Mo": 33}, "thickness_in_the_terrace's_layers": 11.0, "cell_ang": [[3.128, 0.0, 0.0], [0.0, 6.994, 0.0], [0.0, 0.0, 34.4]], "upper_face's_atoms_that_lack_neighbours": ["Mo at 0.00 5.49 28.17; 8 neighbours; moved by +0.00 -0.10 -0.22; bonds -3.4%; d centre -2.14 eV", "Mo at 1.56 3.54 27.63; 10 neighbours; moved by +0.00 +0.05 -0.06; bonds -1.8%; d centre -2.49 eV", "Mo at 0.00 1.44 26.96; 11 neighbours; moved by +0.00 +0.04 -0.03; bonds -0.3%; d centre -2.24 eV", "Mo at 1.56 6.31 26.32; 13 neighbours; moved by +0.00 +0.01 +0.02; bonds -0.6%; d centre -2.87 eV"]}}, "bulk_lattices_ang": {"r²SCAN+rVV10": {"a": 3.149}, "PBEsol": {"a": 3.128}, "RPBE": {"a": 3.174}, "LDA": {"a": 3.113}}, "doubts": ["Some of these results are doubtful; see the notes after them."], "notes_on_the_results": {"doubts": ["A numerical check moves PBEsol's 22 meV by 11 meV, so the values may be off by about as much.", "In at least one method the cheapest pair of kinks has a negative energy, which would make the straight step unstable, unless it comes from numerical error or from the kinks' interaction at this close spacing."]}, "run_times": ["r²SCAN+rVV10 fit of a bulk lattice, in VASP (1 atoms): 108 s on 16 vCPUs (AMD EPYC).", "PBEsol fit of a bulk lattice, in VASP (1 atoms): 34 s on 16 vCPUs (AMD EPYC).", "RPBE fit of a bulk lattice, in VASP (1 atoms): 27 s on 16 vCPUs (Intel Xeon).", "LDA fit of a bulk lattice, in VASP (1 atoms): 26 s on 16 vCPUs (Intel Xeon).", "PBEsol relaxation of a slab, in VASP, 3 runs (33 to 81 atoms): 660 to 4,830 s each on 32 vCPUs (AMD EPYC, Intel Xeon).", "r²SCAN+rVV10 single point of a slab, in VASP, 3 runs (33 to 81 atoms): 1,291 to 17,124 s each on 32 vCPUs (AMD EPYC, Intel Xeon).", "PBEsol relaxation of a slab, in VASP, 10 runs (4 to 24 atoms): 90 to 2,325 s each on 16 vCPUs (AMD EPYC, Intel Xeon).", "r²SCAN+rVV10 single point of a slab, in VASP, 9 runs (4 to 12 atoms): 275 to 2,699 s each on 16 vCPUs (AMD EPYC).", "PBEsol single point of a slab, in VASP, 5 runs (33 to 81 atoms): 455 to 9,432 s each on 32 vCPUs (AMD EPYC, Intel Xeon).", "PBEsol single point of a slab, in VASP, 10 runs (4 to 24 atoms): 87 to 1,060 s each on 16 vCPUs (AMD EPYC, Intel Xeon).", "RPBE single point of a slab, in VASP, 2 runs (33 to 81 atoms): 1,169 to 10,143 s each on 32 vCPUs (AMD EPYC, Intel Xeon).", "RPBE single point of a slab, in VASP, 9 runs (4 to 12 atoms): 123 to 1,213 s each on 16 vCPUs (AMD EPYC, Intel Xeon).", "LDA single point of a slab, in VASP, 2 runs (33 to 81 atoms): 1,054 to 22,070 s each on 32 vCPUs (AMD EPYC).", "LDA single point of a slab, in VASP, 9 runs (4 to 12 atoms): 108 to 1,365 s each on 16 vCPUs (AMD EPYC, Intel Xeon)."]}